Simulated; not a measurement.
{"material": "amorphous Zn₇₈Zr₁₃Ge₉ oxide", "family": "amorphous oxide semiconductors", "design": {"base": "Zn", "second": "Zr", "second_percent": 13, "third": "Ge", "third_percent": 9, "fourth": null, "fourth_percent": 0}, "nominal_atomic_percent": {"Ge": 4.05, "O": 54.95, "Zn": 35.14, "Zr": 5.86}, "method": "One cell of this glass, which learned potentials quenched from the melt and DFT then relaxed. One cell's values scatter about the glass's. Springs kept the hot anions from pairing. So fast a quench leaves more disorder than a real glass has, and the composition may really crystallise or unmix. VASP then calculated the cells in r²SCAN+rVV10 at one k-point, without spin. A cell counts as relaxed if no force is over 0.15 eV/Å. A learned potential proposes how the ions follow a strain or a field, and directions in which it slides are pinned. That can leave one cell's modulus a fifth too high. The moduli are Voigt's averages, an upper bound. Neighbours are counted within 1.32 times the cation's usual distance to its three nearest anions, and their means are over the cations. The mean bond length averages each kind of bond's median. The formation energy is from the elements' crystals and molecules, whose runs had their own cutoff and k-meshes, with no correction. The electrons' responses are plain r²SCAN's. ε∞ is from our DFT code, by perturbation theory on a 3×3×3 mesh, with the cells as VASP had relaxed them. The ions' part of κ is VASP's, with Born charges from a finite field at one k-point. The spectrum is VASP's, of independent electrons on a 3×3×3 mesh, with the empty bands raised by HSE06's shift. Tauc's line is fitted where α is 30,000 to 200,000 per cm, and no gap is given where it ends well below the cells' lowest transitions. The index is at 633 nm, from our DFT code's ε∞, with that spectrum's dispersion.", "check_against_measurements": {"summary": "Against measurements on dense films and bulk glasses of oxides and oxynitrides, this method's mean error, and its root-mean-square error in a change, were: density 1% low and 5% (45 cases); Young's modulus 18% low and 21% (29 cases); index 1% high and 3% (34 cases); dielectric constant κ 3% low and 37% (76 cases); Tauc gap 13% low and 23% (31 cases, and 1 with no value). Over amorphous materials of all sorts, they were 1% high and 2% for 50 bond lengths, and 1% high and 13% for 53 coordination numbers. No formation energy or thermal conductivity was compared. Those cases had ε∞ from VASP's finite field at one k-point, so the index and κ with our DFT code's ε∞ haven't been compared with measurements.", "properties": {"density": {"bar": "met", "least_change_taken_as_resolved": "12%"}, "Young's modulus": {"bar": "missed, with an error in a change of 21% (23% among films), against a bar of 11% and 64% for predicting no change", "least_change_taken_as_resolved": "26%"}, "refractive index": {"bar": "missed, with an error in a change of 4.1% among films, against a bar of 3.5% and 19% for predicting no change", "least_change_taken_as_resolved": "7%"}, "dielectric constant κ": {"bar": "missed, with an error in a change of 37% (45% among films), against a bar of 15% and 90% for predicting no change", "least_change_taken_as_resolved": "57%"}, "mean bond length": {"bar": "missed, with an error in a change of 2.7% among films, against a bar of 2% and 22% for predicting no change", "least_change_taken_as_resolved": "4%"}, "mean coordination number": {"bar": "missed, with an error in a change of 13% (15% among films), against a bar of 10% and 69% for predicting no change", "least_change_taken_as_resolved": "17%"}}}, "atoms_in_the_cell": {"Ge": 4, "O": 55, "Zn": 35, "Zr": 6}, "density_g_per_cm3": 5.438, "youngs_modulus_gpa": 99.224, "mean_coordination": 4.489, "mean_bond_length_angstrom": 1.994, "formation_energy_ev_per_atom": -1.953, "static_dielectric_constant": 15.228, "refractive_index": 2.049, "bulk_modulus_gpa": 110.569, "shear_modulus_gpa": 36.738, "electronic_dielectric_constant": 4.042, "hse06_gap_between_levels_at_gamma_ev": 3.288, "failures": [], "structure_from_the_learned_potential": {"cubic_cell_side_angstrom": 10.705, "positions_angstrom": {"Ge": [[5.015, 5.556, 4.267], [1.782, 4.037, 0.467], [8.167, 5.893, 1.985], [5.302, 5.698, 9.525]], "O": [[7.111, 4.655, 1.406], [10.119, 1.488, 5.969], [1.113, 5.053, 9.887], [0.424, 10.613, 9.416], [1.533, 3.507, 7.133], [10.173, 2.0, 8.447], [8.334, 7.088, 8.272], [2.666, 0.154, 1.217], [9.456, 6.133, 0.84], [7.252, 0.019, 2.066], [6.967, 1.321, 6.731], [5.699, 3.951, 4.517], [5.892, 4.101, 9.891], [7.483, 7.492, 2.484], [5.213, 10.661, 0.133], [3.378, 0.998, 9.195], [5.683, 6.094, 7.84], [5.976, 9.14, 8.139], [0.627, 9.132, 6.345], [6.096, 6.952, 10.547], [3.388, 3.448, 0.716], [1.204, 6.889, 4.361], [2.049, 0.875, 6.353], [2.418, 6.509, 7.507], [7.759, 2.052, 3.993], [6.784, 9.489, 5.223], [9.098, 2.775, 1.321], [4.628, 8.787, 2.532], [3.458, 5.651, 5.065], [10.152, 0.001, 1.216], [9.327, 7.423, 5.404], [4.704, 0.544, 4.134], [9.12, 9.899, 7.699], [0.324, 1.86, 3.417], [1.164, 4.805, 1.994], [3.051, 8.878, 9.183], [10.234, 8.034, 2.527], [9.013, 4.448, 8.994], [3.657, 5.86, 9.98], [1.823, 9.82, 3.655], [4.739, 5.723, 2.531], [1.931, 7.696, 0.803], [7.76, 3.928, 6.495], [8.818, 5.11, 3.455], [5.945, 6.88, 4.985], [4.267, 3.369, 7.187], [0.289, 4.235, 4.618], [7.971, 1.668, 9.952], [8.213, 9.196, 10.591], [9.325, 9.932, 3.906], [0.123, 7.611, 9.059], [0.903, 2.538, 0.24], [3.822, 8.742, 5.838], [5.427, 2.244, 1.904], [2.793, 3.059, 4.155]], "Zn": [[2.178, 10.369, 10.114], [0.195, 3.857, 8.506], [3.974, 1.596, 0.323], [7.682, 5.425, 7.641], [10.29, 3.584, 2.638], [0.522, 6.694, 1.57], [7.66, 7.868, 4.587], [9.393, 1.094, 4.19], [7.78, 3.681, 10.369], [6.57, 0.719, 4.821], [7.682, 3.905, 4.536], [1.154, 0.633, 2.252], [2.743, 8.972, 1.98], [9.859, 9.171, 9.642], [4.508, 2.483, 3.628], [3.011, 2.088, 7.74], [7.291, 10.12, 7.089], [5.229, 10.68, 2.15], [10.15, 5.857, 4.809], [7.098, 8.106, 9.37], [5.482, 7.332, 1.622], [5.125, 7.761, 6.972], [7.395, 2.115, 2.058], [8.639, 2.28, 7.256], [2.428, 7.391, 5.823], [3.13, 4.841, 6.99], [5.987, 3.027, 6.743], [7.045, 0.197, 10.644], [2.082, 5.004, 3.784], [4.578, 10.1, 9.06], [5.122, 8.823, 4.387], [3.095, 10.476, 5.096], [5.168, 4.158, 1.247], [9.764, 8.003, 7.246], [9.615, 6.171, 9.623]], "Zr": [[2.168, 7.142, 9.455], [8.796, 9.386, 1.954], [0.241, 8.724, 4.333], [9.938, 1.524, 10.513], [0.215, 0.199, 7.348], [1.228, 2.571, 5.261]]}}, "structure_relaxed_by_dft": {"cubic_cell_side_angstrom": 10.695, "positions_angstrom": {"Ge": [[5.003, 5.546, 4.274], [1.782, 4.039, 0.474], [8.143, 5.894, 1.978], [5.303, 5.681, 9.517]], "O": [[7.079, 4.644, 1.423], [10.116, 1.481, 5.969], [1.119, 5.051, 9.876], [0.424, 10.601, 9.423], [1.538, 3.519, 7.121], [10.193, 1.993, 8.442], [8.323, 7.08, 8.255], [2.688, 0.166, 1.23], [9.435, 6.11, 0.825], [7.234, 0.012, 2.066], [6.969, 1.321, 6.725], [5.696, 3.937, 4.514], [5.893, 4.078, 9.87], [7.459, 7.493, 2.484], [5.215, 10.636, 0.118], [3.367, 1.002, 9.188], [5.67, 6.078, 7.826], [5.967, 9.128, 8.122], [0.647, 9.107, 6.341], [6.124, 6.922, 10.54], [3.392, 3.451, 0.704], [1.208, 6.9, 4.353], [2.049, 0.876, 6.345], [2.452, 6.515, 7.52], [7.75, 2.048, 3.985], [6.773, 9.475, 5.217], [9.07, 2.78, 1.3], [4.613, 8.768, 2.524], [3.445, 5.645, 5.077], [10.152, 10.695, 1.228], [9.316, 7.421, 5.399], [4.702, 0.542, 4.129], [9.127, 9.89, 7.688], [0.314, 1.875, 3.409], [1.157, 4.808, 2.001], [3.041, 8.877, 9.165], [10.2, 8.006, 2.54], [9.005, 4.428, 8.977], [3.668, 5.873, 10.02], [1.812, 9.829, 3.656], [4.708, 5.719, 2.538], [1.916, 7.71, 0.805], [7.766, 3.924, 6.477], [8.817, 5.107, 3.441], [5.941, 6.868, 4.994], [4.273, 3.364, 7.186], [0.287, 4.241, 4.648], [7.976, 1.665, 9.92], [8.214, 9.187, 10.584], [9.297, 9.912, 3.915], [0.127, 7.592, 9.044], [0.898, 2.533, 0.282], [3.821, 8.734, 5.827], [5.417, 2.232, 1.886], [2.782, 3.061, 4.131]], "Zn": [[2.179, 10.358, 10.125], [0.199, 3.861, 8.488], [3.996, 1.607, 0.307], [7.667, 5.416, 7.625], [10.267, 3.589, 2.622], [0.508, 6.691, 1.564], [7.651, 7.857, 4.587], [9.386, 1.09, 4.183], [7.778, 3.671, 10.372], [6.571, 0.712, 4.815], [7.686, 3.905, 4.521], [1.168, 0.666, 2.241], [2.727, 8.971, 1.995], [9.852, 9.152, 9.622], [4.497, 2.476, 3.616], [2.997, 2.103, 7.744], [7.292, 10.109, 7.087], [5.204, 10.661, 2.135], [10.141, 5.863, 4.802], [7.093, 8.106, 9.361], [5.466, 7.316, 1.609], [5.126, 7.749, 6.952], [7.385, 2.099, 2.055], [8.637, 2.282, 7.265], [2.407, 7.401, 5.837], [3.142, 4.841, 6.984], [5.99, 3.032, 6.721], [7.044, 0.2, 10.619], [2.074, 5.021, 3.784], [4.569, 10.09, 9.037], [5.118, 8.808, 4.372], [3.103, 10.468, 5.105], [5.15, 4.159, 1.251], [9.764, 7.983, 7.23], [9.59, 6.163, 9.601]], "Zr": [[2.166, 7.139, 9.456], [8.78, 9.377, 1.953], [0.238, 8.726, 4.327], [9.939, 1.514, 10.5], [0.23, 0.195, 7.348], [1.224, 2.569, 5.252]]}}, "run_times": ["r²SCAN response to a field in our DFT code, 4 runs (100 to 102 atoms): 26 to 33 s each on one H100."]}